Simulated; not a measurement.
{"formula": "Zn2SiO4", "space_group": "Pnma", "property": "point defect", "of": {"defect": "Cl on O's site", "site": ["O", "8d", 0.1629, 0.5497, 0.795]}, "method": {"name": "HSE06 supercell at one k-point, with the atoms held where r²SCAN left them after a search in PBEsol, and corrected for its size", "program": "VASP 6.6.1, with our DFT code for the band gap and the permittivities, and pydefect 0.10.1 for the correction", "known_error": "Twenty donors' levels were 0.13 eV from measured ones on average, but the eight deeper than 0.1 eV were 0.3 off and the worst 1.2."}, "notes": ["Only the nearest neighbours are listed, so longer bonds may be left out.", "The remaining notes are on the crystal's structure and ground state.", "The measured crystal that matches it was made under high pressure, and may be only metastable at normal pressure.", "A real form can lie above another if it is made at high pressure or temperature. DFT can also misrank two forms, as r²SCAN puts rutile above anatase, and hcp Co above bcc.", "The gap in r²SCAN is typically 20 to 30% too narrow, by our tests."], "caution": "Some of these results are doubtful; see the notes after them.", "structure": {"cell": {"a": 10.279, "b": 6.657, "c": 5.064}, "sites": [["Zn", "8d", 0.156, 0.0004, 0.1755], ["Si", "4c", 0.4079, 0.25, 0.1767], ["O", "4c", 0.0606, 0.25, 0.2383], ["O", "4c", 0.3878, 0.25, 0.8567], ["O", "8d", 0.1629, 0.5497, 0.795]], "relaxed_in": "r²SCAN", "starting_structure": "a measured one from the Crystallography Open Database"}, "values": {"host_band_gap_eV": 4.71, "stable_charges": [1, 0], "transition_levels": [{"charges": "+1/0", "above_valence_band_eV": 4.58, "below_conduction_band_eV": 0.12, "kind": "shallow donor"}]}, "ground_state": {"method": "r²SCAN", "program": "our DFT code", "energy_above_hull_meV_per_atom": 14, "magnetic_order": "none"}, "notes_on_the_results": {"notes": ["Charges from +1 to −1 were calculated, in a supercell of 112 atoms whose images lie 12.1 Å apart. There, at one mean-value k-point, away from Γ, VASP relaxed 13 defect structures with PBEsol, and then, with r²SCAN, the best at each charge that the defect held. A relaxation stops, often at its first step in the second functional, once it is predicted to gain under 4 meV more in the first or 8 meV in the second, and that gain is counted. One that runs out of steps may have up to 50 meV left. The size correction (after Kumagai and Oba) uses a static permittivity of 6.2 to 6.8 by axis. Of three sites it is on the one that is lowest at a charge of +1, by 0.19 and 0.28 eV in PBEsol. Its other charges were started only there, and on another site its levels may differ.", "VASP then ran HSE06 on three of the defect's structures and on the perfect cell, with the atoms held. Those are the states that were stable in r²SCAN or might become so, and the hybrid hasn't tested any other charge. The valence-band top is the perfect cell's highest level, moved by r²SCAN's step from its k-point to the true top, and the gap of 4.7 eV is HSE06's by our DFT code.", "As the Fermi level rises through the gap, the defect's charge goes from +1 to 0. (+1/0) is shallow: no deeper state of its electron was found, and a hydrogen-like model with a calculated band mass of 0.38 free-electron masses binds it by roughly 0.12 eV. No negative state was found to be stable in the gap (though the crossing (+1/−1) lies only 0.02 eV inside the conduction band).", "Counting from the valence-band top, the study from r²SCAN's energies, in the same gap, has (+1/0) shallow, about 0.12 eV from the conduction-band bottom by a hydrogen-like model.", "At a charge of +1, it has 1 Si at 2.16 Å and 2 Zn at 2.44 to 2.53 Å, where O had 1 Si at 1.63 Å and 2 Zn at 1.96 to 1.98 Å, and lies 0.5 Å off the site.", "In HSE06 some of the charge is in a band at a charge of 0, so that state is left out.", "At a charge of −1 the extra electrons spread widely from each of the search's usual starting structures that settled in PBEsol, whose conduction band lies too low. So four distorted starting structures were relaxed again at a k-point where that band lies 0.96 eV higher. The lowest structure that kept those electrons localised was relaxed in r²SCAN at the usual k-point, and kept them there too.", "These further numbers aren't settled. A state at a charge of 0 isn't counted, since some of the charge is in a band. If it is counted, then by HSE06's own states, at +1, 0 and −1, (+1/0) lies 0.07 eV inside the conduction band. The energy of so spread an electron depends on the cell. At its one k-point, the perfect crystal's lowest empty level lies 0.43 eV above the conduction-band bottom, and the electron gains up to 0.09 eV by exchange with itself.", "A shallow level's depth isn't the hybrid's own, since the model takes its mass and permittivity from the study in r²SCAN. HSE06 often makes so wide a gap too narrow, by a few tenths of an eV or, in the widest, by over 2 eV, so levels may lie further from one edge or both than is given, and one just inside the true gap may be missed.", "The remaining notes are on the crystal's structure and ground state.", "The crystal lies 14 meV per atom above another structure of this formula, a measured one (COD 9007627) in space group R-3."]}, "run_times": {"this_property": ["Our DFT code, r²SCAN single point (28 atoms, 36 k-points): 15 s on 4 vCPUs (AMD EPYC).", "Our DFT code, HSE06 single point (28 atoms, 18 k-points): 49 s on 16 vCPUs (AMD EPYC).", "Our DFT code, r²SCAN single point with band energies (28 atoms, 64 k-points, bands at 4 k-points): 20 s on 4 vCPUs (AMD EPYC).", "Our DFT code, r²SCAN DFPT Γ-point phonons, permittivity and Born charges with their ground state (28 atoms, 36 k-points, further k-points of its own for the field's response): 82 s on 16 vCPUs (AMD EPYC).", "pydefect, finite-size charge corrections, 15 runs: 2 to 3 s each on 4 vCPUs (AMD EPYC), summing to 39 s.", "Its runs, timed or not, include those on the perfect crystal, and the semilocal search for the defect's structures."]}}